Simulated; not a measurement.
{"formula": "Li2AgSb", "space_group": "F-43m", "property": "Mössbauer parameters", "of": {"nucleus": "121Sb"}, "method": {"name": "r²SCAN", "program": "dft", "known_error": "In our tests its isomer shifts missed 16 measured ones by 0.5 mm/s on average, and its quadrupole couplings missed 83 measured ones of various elements, three of them Sb's, by 10% in the median."}, "notes": ["The parameters are for atoms at rest. Velocities are for the γ ray of 37.13 keV.", "The isomer shift is against InSb, from the density at the nucleus by a straight line that is fitted to the measured shifts of 16 sites. In our tests that line put InSb itself at +0.47 mm/s, and not at zero. How well it ranks similar crystals hasn't been tested.", "The values leave out spin–orbit coupling.", "The remaining notes are on the crystal's structure and ground state.", "With spin–orbit coupling a gap in r²SCAN is usually too narrow, so it needn't be nearer the real one than the gap without."], "caution": "The crystal's structure or ground state is in some doubt; see the notes after the results.", "structure": {"cell": {"a": 6.615}, "sites": [["Li", "4a", 0, 0, 0], ["Li", "4c", 0.25, 0.25, 0.25], ["Ag", "4b", 0.5, 0.5, 0.5], ["Sb", "4d", 0.75, 0.75, 0.75]], "relaxed_in": "r²SCAN", "starting_structure": "a measured one from the Crystallography Open Database"}, "values": {"sites": {"Sb": {"isomer_shift_mm_per_s": 1.63, "quadrupole_coupling_mm_per_s": 0}}}, "ground_state": {"method": "r²SCAN", "program": "dft", "energy_above_hull_meV_per_atom": 0, "magnetic_order": "none"}, "notes_on_the_results": {"notes": ["By Löwdin's projections, Sb's valence shell holds 1.67 s and 4.60 p electrons. These counts move charge from anions to cations, so they compare only between sites with like neighbours, and to about 0.03 electron. In a few test crystals an s electron was worth about −19 mm/s of shift, and a p electron +1.", "The remaining notes are on the crystal's structure and ground state.", "Learned potentials relaxed some other structures of this formula and put them higher, and DFT didn't calculate them, so one may still be lower.", "Without spin–orbit coupling, a narrow gap in r²SCAN of a compound of Sb, Te, Hg or Tl can be too wide as well as too narrow."]}, "run_times": {"this_property": ["r²SCAN single point with electric field gradients (4 atoms, 8×8×8 k-mesh): 4 s on 4 vCPUs (AMD EPYC).", "r²SCAN single point (4 atoms, 8×8×8 k-mesh): 3 s on 4 vCPUs (AMD EPYC).", "Together these used 28 vCPU-seconds."]}}